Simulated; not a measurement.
{"formula": "MgP2", "space_group": "P4_32_12", "property": "relaxed structure and formation energy", "method": {"name": "r²SCAN", "program": "dft", "known_error": "On compounds other than oxides and halides in our tests, it missed measured formation enthalpies by 0.06 eV per atom and volumes by 1.6% on average. Its competing phases and elements may have used any of our builds. Put on one zero, their energies agreed within 0.13 meV per atom in nine of ten, but about one magnetic run in fifty ended in another state."}, "notes": ["A learned potential took the relaxation's first steps, and DFT finished it. No distortion of lower symmetry was looked for, except any that an order of spins or orbitals brings, so the crystal may be unstable against one.", "The hull is built from a list of measured and predicted phases of these elements, in the same method. Most of those were relaxed by a learned potential and then loosely by DFT, which in a few left the potential's cell as it was.", "A label such as P1 counts that element's sites, in the structure's order.", "The formation energy is relative to hcp Mg and black P (measured enthalpies usually start from red P or else from white P, which lies higher).", "The gap in r²SCAN is typically 20 to 30% too narrow, by our tests."], "structure": {"cell": {"a": 5.31, "c": 19.639}, "sites": [["Mg", "8b", 0.1256, 0.3535, 0.1991], ["P", "8b", 0.0191, 0.0225, 0.6272], ["P", "8b", 0.196, 0.7199, 0.436]], "relaxed_in": "r²SCAN", "before_relaxation": {"source": "a guess, made by putting other elements into another crystal's structure, and relaxing or resizing it with learned potentials", "space_group": "P4_32_12", "cell": {"a": 5.354, "c": 19.582}, "sites": [["Mg", "8b", 0.1364, 0.3488, 0.1988], ["P", "8b", 0.0121, 0.0246, 0.627], ["P", "8b", 0.191, 0.7063, 0.4357]]}}, "values": {"formation_energy_eV_per_atom": -0.481, "energy_above_hull_meV_per_atom": 60, "cohesive_energy_eV_per_atom": 3.31, "band_gap_eV": 1.66, "gap_is_direct": false, "least_direct_gap_eV": 1.72, "density_g_per_cm3": 2.07, "volume_Å3_per_atom": 23.07, "magnetic_order": "none", "dimensions_of_bonding": 3, "is_polar": false, "nearest_neighbours_Å": {"P–P": 2.17, "Mg–P": 2.55}, "neighbours": {"Mg": "4 P at 2.55 to 2.60 Å [MgP₄ tetrahedron, angles 100 to 123°]", "P1": "2 P at 2.17 and 2.22 Å (111° apart) and 2 Mg at 2.56 and 2.57 Å", "P2": "2 P at 2.17 and 2.22 Å (110° apart) and 2 Mg at 2.55 and 2.60 Å"}, "lowest_mixture_of_other_formulas": [{"formula": "MgP4", "space_group": "P2_1/c", "share_of_atoms": 0.667, "formation_energy_eV_per_atom": -0.399, "structure_is_from": "the Materials Project"}, {"formula": "Mg3P2", "space_group": "Ia-3", "share_of_atoms": 0.333, "formation_energy_eV_per_atom": -0.824, "structure_is_from": "the Materials Project"}], "energy_above_that_mixture_meV_per_atom": 60}, "notes_on_the_results": {"notes": ["Through its 4 P, Mg shares corners with 4 Mg (Mg–P–Mg 106 to 112°).", "Another structure of this formula, one built by analogy with a form of ZnP₂, in space group P2_1/c, lies 4 meV per atom above the crystal, which counts as a tie, and has nearly the same volume.", "The relaxed crystal is itself among the listed phases, one built by analogy with a form of ZnP₂.", "No moments survive from a start with parallel spins.", "The band gap is indirect, from a point near k = (0.25, 0.25, 0) to Γ. The least direct gap lies at a point near k = (0.07, 0.05, 0). Here k is in the reciprocal axes of the conventional cell."]}, "run_times": {"relaxation_and_ground_state": ["The learned potential PET-MAD, first guess at the structure, which DFT may not use (24 atoms): 18 s on 4 vCPUs (AMD EPYC).", "r²SCAN single point, 2 runs (24 atoms): 16 s (18 k-points, spin-polarised) and 28 s (72 k-points) on 4 vCPUs (AMD EPYC).", "r²SCAN relaxation (24 atoms, 18 k-points, 6 steps): 27 s on 4 vCPUs (AMD EPYC).", "r²SCAN single point with band energies, 2 runs (24 atoms, 18 k-points): 13 s (bands at 25 k-points) and 13 s (bands at 21 k-points) on 16 vCPUs (AMD EPYC).", "r²SCAN single point with band energies, 2 runs (24 atoms, 18 k-points, bands at 10 k-points): 15 to 20 s each on 4 vCPUs (AMD EPYC).", "Together these used 15 vCPU-minutes."]}}